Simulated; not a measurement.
{"formula": "Ca4PtAg3", "space_group": "P4/mmm", "property": "plasma frequency and Fermi velocity", "method": {"name": "r²SCAN", "program": "The DFT code and BoltzTraP2 26.3.1", "known_error": "In our tests on 28 metals, its plasma frequencies missed the measured ones by 13% in the median and were mostly too high, most of all in the magnets Fe and FeSn, at 1.7 and 2.6 times the measured."}, "notes": ["BoltzTraP2 interpolated the bands from 12654 irreducible k-points. The sums over the Fermi surface are at 300 K, without spin–orbit coupling. The plasma frequency is Drude's, unscreened. All electrons are taken to have one mean free path λ, which isn't calculated. Correlations that make electrons heavier are left out."], "caution": "The crystal's structure or ground state is in some doubt; see the notes after the results.", "values": {"plasma_frequency_eV": 5.54, "rms_fermi_velocity_1e5_m_per_s": 6.71, "resistivity_times_mean_free_path_1e-16_ohm_m2": 12.4, "lowest_plasma_frequency_eV": 5.43, "highest_plasma_frequency_eV": 5.74, "resistivity_times_mean_free_path_along_best_axis_1e-16_ohm_m2": 12.2, "resistivity_times_mean_free_path_along_worst_axis_1e-16_ohm_m2": 12.4}, "structure": {"cell": {"a": 3.618, "c": 14.575}, "sites": [["Ca", "2g", 0, 0, 0.1117], ["Ca", "2g", 0, 0, 0.3713], ["Pt", "1c", 0.5, 0.5, 0], ["Ag", "1d", 0.5, 0.5, 0.5], ["Ag", "2h", 0.5, 0.5, 0.2423]], "relaxed_in": "r²SCAN", "starting_structure": "a calculated one from the Alexandria database"}, "ground_state": {"method": "r²SCAN", "program": "dft", "energy_above_hull_meV_per_atom": 35, "magnetic_order": "none"}, "notes_on_the_results": {"notes": ["The plasma frequency is 5.43 eV in the ab plane and 5.74 along c, with a root mean square of 5.54. On their own k-mesh, these sums have 0.62 states per eV and atom at the Fermi level.", "The resistivity times λ is 12.4 × 10⁻¹⁶ Ω m² in the ab plane and 12.2 along c, with a harmonic mean of 12.4.", "The remaining notes are on the crystal's structure and ground state.", "Another structure of this formula, one built by analogy with a form of Pr₄PtAg₃, in space group Pm, lies 35 meV per atom below the crystal."]}, "run_times": {"this_property": ["r²SCAN single point with band energies, 2 runs (8 atoms, 256 k-points): 17 s (bands at 112 k-points) and 19 s (bands at 56 k-points) on 4 vCPUs (AMD EPYC).", "r²SCAN single point with band energies, 25 runs (8 atoms, 256 k-points): from 8 s (bands at 275 k-points) to 31 s (bands at 1,188 k-points) on 16 vCPUs, summing to 7.3 min.", "BoltzTraP2, band interpolation and Boltzmann transport, 5 runs (8 atoms, 9 bands): from 16 s (112 irreducible k-points) to 41 s (1,755 irreducible k-points) on 4 vCPUs (AMD EPYC), summing to 2.0 min.", "BoltzTraP2, band interpolation and Boltzmann transport, 2 runs (8 atoms, 9 bands): 2.4 min (4,752 irreducible k-points) and 15 min (12,654 irreducible k-points) on 32 vCPUs.", "Together these used 11 vCPU-hours."]}}